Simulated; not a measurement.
{"formula": "Sr4MnF10", "space_group": "I4/m", "property": "lattice thermal conductivity", "of": {"temperature_K": 300}, "method": {"name": "the phonons' Boltzmann equation with three-phonon, four-phonon and isotope scattering but none by spins, and wave-like tunnelling between branches, on forces from r²SCAN+U", "program": "The DFT code, phono3py 4.13 and FourPhonon 1.3, with our own scripts for the force constants", "known_error": "In our tests near 300 K, some in PBEsol, crystals that were too anharmonic for this method or had imaginary modes came out at 0.3 to 4 times the measured value."}, "notes": ["The crystal is taken as perfectly ordered, and any mixing of its elements on one kind of site, as in a solid solution, would usually lower the conductivity, and greatly if their masses differ widely.", "The forces are those of the ferromagnetic state that was calculated, at 0 K. Heat that the spins carry is left out, and so is their scattering of phonons. That scattering would lower the lattice's part, above all where the spins are disordered. In our test at 300 K, MnF₂, MnO and MnTe, and NiO and Fe₂O₃ with a U, came out at 0.7 to 1.4 times their measured conductivities, but Cr₂O₃ at 3.4 times.", "An element's sites are numbered in the order in which the structure lists them.", "Wavevectors q are in the reciprocal axes of the conventional cell.", "The remaining notes are on the crystal's structure and ground state.", "In our tests on five chlorides and bromides, the gap in r²SCAN with a U was up to 1.5 eV too narrow. We have tested no fluoride, whose gap may be several eV too narrow.", "r²SCAN+U can choose the wrong magnetic order, or give one to a crystal that really has none."], "caution": "Some of these results are doubtful; see the notes after them.", "structure": {"cell": {"a": 8.957, "c": 5.677}, "sites": [["Sr", "8h", 0.2035, 0.3988, 0], ["Mn", "2a", 0, 0, 0], ["F", "4d", 0, 0.5, 0.25], ["F", "16i", 0.0956, 0.1896, 0.2362]], "relaxed_in": "r²SCAN+U (U = 1.7 eV on Mn)", "starting_structure": "a calculated one from the Alexandria database"}, "values": {"conductivity_W_per_m_K": null}, "ground_state": {"method": "r²SCAN+U", "program": "dft", "energy_above_hull_meV_per_atom": 35, "magnetic_order": "ferromagnetic", "kind_of_order_is_decided_in_this_method": false}, "notes_on_the_results": {"notes": ["The conductivity isn't settled, since at 300 K the calculated widths of its phonons are on average 16.5% of their frequencies, counting none as over 100%, and we trust this perturbation theory only up to 8%. The fitted force constants give no imaginary phonon.", "The solution itself came to 1.03 W/(m K), as a mean over directions. That and the figures below may be far off, and count as no values. In our tests, crystals that were too anharmonic mostly came out at 0.4 to 0.9 times their measured conductivities, but CuI at 4 times. The force constants were fitted to the forces in 92 randomly displaced supercells, with Born charges found by perturbation theory with PBEsol+U, on the crystal as relaxed in that, with a U of 3.9 eV on Mn.", "By direction, the solution came to 0.95 W/(m K) in the plane of a and b, and 1.19 along c.", "The heat capacity is 2.46 MJ/(m³ K). In displacements as large as classical thermal motion's, the cubic forces are 21% of the harmonic ones. The strongest bonds set that figure, which says little of a loosely held atom. Over all the modes, most of which carry little heat, the phonons' widths are on average 16.5% of their frequencies. Four-phonon collisions make 28% of the scattering of those that carry the heat.", "Half of the heat is carried by phonons below 80 cm⁻¹, and nine tenths below 274, in a spectrum that reaches 393. Half is carried by free paths of over 0.92 nm, in modes that hold 2.7% of the heat capacity. Half is carried by phonons that are faster than 2.3 km/s, and half by those that live longer than 0.40 ps. These medians follow whichever modes still carry the heat, so more scattering can raise them.", "By frequency, in steps of 50 cm⁻¹ from zero, the shares of the heat are 34, 25, 12, 6, 7, 9 and 2%, with 4% above 350. By branch, counted from the lowest at each wavevector, the first 6 carry 8, 32, 11, 8, 1 and 2%, and the other 39 together 38%.", "These are the 8 modes with the largest shares of the heat on this mesh of 450 wavevectors, each with its number of equivalent wavevectors, its frequency, speed and lifetime, and their joint share: branch 2 at q = (1/5, 0, 1/9), ×8, 31 cm⁻¹, 3.0 km/s, 8.3 ps, 8.6%; branch 3 at q = (0, 0, 1/9), ×2, 37 cm⁻¹, 5.6 km/s, 6.6 ps, 5.9%; branch 2 at q = (1/5, 0, 0), ×4, 20 cm⁻¹, 2.9 km/s, 9.2 ps, 5.4%; branch 2 at q = (1/5, 0, 2/9), ×8, 42 cm⁻¹, 3.1 km/s, 2.4 ps, 2.0%; branch 2 at q = (1/5, 1/5, 1/9), ×8, 36 cm⁻¹, 3.0 km/s, 1.5 ps, 1.3%; branch 2 at q = (2/5, 0, 2/9), ×8, 58 cm⁻¹, 2.5 km/s, 2.4 ps, 1.2%; branch 2 at q = (2/5, 0, 1/9), ×8, 44 cm⁻¹, 2.9 km/s, 1.5 ps, 1.1%; branch 4 at q = (2/5, 0, 1/9), ×8, 83 cm⁻¹, 4.5 km/s, 0.53 ps, 1.0%. The modes nearest Γ also stand for the longer waves that the mesh misses, so their shares, and those of the lowest frequencies, depend on the mesh. The four-phonon rates are sampled at random, so the lifetime and share of a mode that is scattered mostly that way can be far off.", "It would be 31% higher without four-phonon scattering, the same with one isotope of each element, and the same by relaxation times. Tunnelling between modes gives 56% of it, or 0.57 W/(m K), which is left out of the shares of the heat above. Our own correction for the longest sound waves, which phono3py's mesh samples poorly, gives 4% of the conductivity. In grains of 100 nm, whose walls scatter every phonon, it is 1.00 W/(m K), or 97% as much. That includes 0.57 W/(m K) of tunnelling, which was calculated again with the walls' scattering added to the modes' widths. Of the heat in those grains, tunnelling aside, half is carried below 83 cm⁻¹ and nine tenths below 279, and the lowest three branches carry 48%. With tunnelling, the conductivity within such a grain is 0.93 W/(m K) along a, 0.93 along b and 1.14 along c. Tunnelling isn't calculated again for the mean values without four-phonon scattering and with one isotope of each element, but is held at 0.57 W/(m K).", "By the fitted force constants, the lowest optical mode at Γ is 44 cm⁻¹, with 97% of its kinetic energy on F (97% on F2); and the lowest mode of the waves that double the cell, at q = (1/2, 1/2, 0), is 41 cm⁻¹, moving the atoms mostly along c, with 51% of its kinetic energy on Sr and 49% on F (43% on F2). A mode can be low because its atoms are heavy, so these shares needn't show which atom is held most loosely.", "At 300 K its phonons are strongly damped. Heat then also shifts their frequencies, which is left out, and can change the value by a third or more.", "A separate calculation of its harmonic spectrum, by frozen waves, found no imaginary mode at its own wavevectors.", "The remaining notes are on the crystal's structure and ground state.", "The magnetic order is undecided, since the lowest states are too close to rank with confidence.", "The gap depends on the order: in r²SCAN+U and on the same k-points, another state, with opposed spins and no net moment, has a gap that is 0.24 eV wider."]}, "run_times": {"this_property": ["Drawing of randomly displaced supercells: 2 s on 4 vCPUs (AMD EPYC).", "r²SCAN+U single point, 96 runs (spin-polarised): from 11 s (45 atoms, 6 k-points) to 38 s (75 atoms, 2×2×2 k-mesh) on 16 vCPUs (AMD EPYC), summing to 32 min.", "PBEsol+U single point, 2 runs (15 atoms, spin-polarised): 9 s (45 k-points) and 19 s (180 k-points) on 4 vCPUs (AMD EPYC).", "PBEsol+U relaxation (15 atoms, 45 k-points, spin-polarised, 5 steps): 14 s on 4 vCPUs (AMD EPYC).", "PBEsol+U single point with band energies (15 atoms, 180 k-points, bands at 42 k-points, spin-polarised): 10 s on 16 vCPUs (AMD EPYC).", "PBEsol+U single point with band energies (15 atoms, 180 k-points, bands at 6 k-points, spin-polarised): 17 s on 4 vCPUs (AMD EPYC).", "PBEsol+U DFPT permittivity and Born charges with their ground state (15 atoms, 45 k-points, further k-points of its own for the field's response, spin-polarised): 17 s on 16 vCPUs (AMD EPYC).", "phono3py and FourPhonon, phonon Boltzmann transport with three-phonon scattering and randomly sampled four-phonon processes, after a fit of force constants to given forces (15 atoms, 450 three-phonon q-points): 3.6 min on 16 vCPUs (Intel Xeon).", "Together these used 9.6 vCPU-hours."]}}